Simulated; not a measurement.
{"formula": "Cu6Hg3As4S12", "space_group": "R3", "property": "point defect", "of": {"defect": "Se on As's site", "site": ["As", "9b", 0.1698, 0.1164, 0.9906]}, "method": {"name": "HSE06 supercell at one k-point, with the atoms held where r²SCAN left them after a search in PBEsol, and corrected for its size", "program": "VASP 6.6.1, with our DFT code for the band gap and the permittivities, our DFT code for the step to the valence-band top, and pydefect 0.10.1 for the correction", "known_error": "Twenty donors' levels were 0.13 eV from measured ones on average, but the eight deeper than 0.1 eV were 0.3 off and the worst 1.2. Any check of this hybrid's levels against measurement, here or in the notes, used r²SCAN's step from the supercell's highest filled level to the valence-band top. None was repeated with the hybrid's own step, which is used here. That step is calculated in our DFT code, and is taken to be the same in VASP."}, "notes": ["Only the nearest neighbours are listed, so longer bonds may be left out.", "The remaining notes are on the crystal's structure and ground state.", "r²SCAN puts Cu's and Ag's filled d levels too high, so such a compound's gap is typically 0.6 to 1.1 eV too narrow, and can close."], "caution": "Some of these results are doubtful; see the notes after them.", "structure": {"cell": {"a": 13.78, "c": 9.332}, "sites": [["Cu", "9b", 0.0347, 0.5964, 0], ["Cu", "9b", 0.0515, 0.1551, 0.6728], ["Hg", "9b", 0.109, 0.3638, 0.9971], ["As", "3a", 0, 0, 0.3093], ["As", "9b", 0.1698, 0.1164, 0.9906], ["S", "9b", 0.0386, 0.6099, 0.754], ["S", "9b", 0.0588, 0.1665, 0.4266], ["S", "9b", 0.11, 0.3448, 0.7197], ["S", "9b", 0.1933, 0.1295, 0.7486]], "relaxed_in": "r²SCAN", "starting_structure": "a measured one from the Crystallography Open Database"}, "values": {"host_band_gap_eV": 1.25, "stable_charges": [1, 0, -1, -3], "transition_levels": [{"charges": "+1/0", "above_valence_band_eV": 0.41, "below_conduction_band_eV": 0.84}, {"charges": "0/-1", "above_valence_band_eV": 0.59, "below_conduction_band_eV": 0.66}, {"charges": "-1/-3", "above_valence_band_eV": 1.16, "below_conduction_band_eV": 0.09}]}, "ground_state": {"method": "r²SCAN", "program": "our DFT code", "energy_above_hull_meV_per_atom": 29, "magnetic_order": "none"}, "notes_on_the_results": {"notes": ["Charges from +1 to −3 were calculated, in a supercell of 50 atoms whose images lie 10.1 Å apart. There, at one mean-value k-point, away from Γ, VASP relaxed 22 defect structures with PBEsol, and then, with r²SCAN, the best at each charge that the defect held. A relaxation stops, often at its first step in the second functional, once it is predicted to gain under 4 meV more in the first or 8 meV in the second, and that gain is counted. One that runs out of steps may have up to 50 meV left. The size correction (after Kumagai and Oba) uses a static permittivity of 15.3 to 15.5 by axis, from our DFT code's perturbation theory with r²SCAN. That functional gives this crystal a direct gap of only 0.53 eV, so the permittivity is a rough one, from a coarse k-mesh that avoids the points of high symmetry. Of two sites it is on the one that is lowest at a charge of +1, by 0.14 eV in PBEsol. Its other charges were started only there, and on another site its levels may differ.", "VASP then ran HSE06 on five of the defect's structures and on the perfect cell, with the atoms held. Those are the states that were stable in r²SCAN or might become so, and the hybrid hasn't tested any other charge. The valence-band top is the perfect cell's highest level, moved by HSE06's own step from its k-point to the true top, and the gap of 1.2 eV is HSE06's by our DFT code. These values leave out spin–orbit coupling, which hardly changes the ground state's gap. The step from the perfect cell's highest filled level to the valence-band top is 0.28 eV, by two HSE06 runs in our DFT code on r²SCAN's structures: the perfect supercell at its one k-point, and the crystal's own cell on a k-mesh. Having only one k-point shifts that level, usually downwards through the exact exchange, and counting the step from it cancels that error.", "As the Fermi level rises through the gap, the defect's charge goes from +1 to 0, then −1, then −3. (+1/0) lies 0.41 eV above the valence-band top and 0.84 eV below the conduction-band bottom. (0/−1) lies 0.59 eV above the valence-band top and 0.66 eV below the conduction-band bottom. (−1/−3) lies 1.16 eV above the valence-band top and 0.09 eV below the conduction-band bottom. It takes more than one electron at once (negative U), and there the charge −2 lies 0.11 eV higher.", "Counting from the valence-band top, the study from r²SCAN's energies, in the same gap, has (+1/0) at 0.48 eV; (0/−1) at 0.69 eV; (−1/−3) at 1.09 eV.", "At a charge of +1, it has 3 S at 2.30 to 2.39 Å, where As had 3 S at 2.28 to 2.33 Å. At a charge of 0, with one unpaired electron and 53% of the atoms' spin on one S and one Se, it has 3 S at 2.28 to 2.70 Å, where As had 3 S at 2.28 to 2.33 Å, and lies 0.4 Å off the site. At a charge of −1, it has 2 S at 2.28 to 2.34 Å, where As had 3 S at 2.28 to 2.33 Å (of which 1 S is now 3.17 Å away), and lies 0.7 Å off the site. At a charge of −3, it has 1 S at 2.28 Å and 1 As at 2.50 Å, where As had 3 S at 2.28 to 2.33 Å (of which 2 S are now 3.19 to 3.22 Å away), and lies 1.0 Å off the site.", "That near the conduction-band bottom, and at so high a charge, (−1/−3) may not lie in the gap at all, given the error of the correction for the cell's size. Not every starting structure settled in the search for a distortion that traps an electron at a charge of +1, so a lower state at a charge of 0 may have been missed.", "The charge 0 is stable by only 0.09 eV, which is within this method's error, so it may not be stable at all."]}, "run_times": {"this_property": ["Our DFT code, HSE06 single point with band energies (25 atoms, 28 k-points, bands at 2 k-points): 4.8 min on 16 vCPUs (AMD EPYC).", "Our DFT code, r²SCAN single point with band energies (25 atoms, 54 k-points, bands at 4 k-points): 15 s on 16 vCPUs (AMD EPYC).", "Our DFT code, r²SCAN DFPT permittivity and Born charges with their ground state (25 atoms, 3×3×3 k-mesh): 11 min on 16 vCPUs (AMD EPYC).", "Our DFT code, r²SCAN DFPT Γ-point phonons with their ground state (25 atoms, 3×3×3 k-mesh): 2.9 min on 16 vCPUs (AMD EPYC).", "pydefect, finite-size charge corrections, 36 runs: 2 to 3 s each on 4 vCPUs, summing to 88 s.", "Our DFT code, HSE06 single point of the perfect supercell for the step to the valence-band top (50 atoms, 1 k-point): 24 s on 16 vCPUs (Intel Xeon).", "Our DFT code, HSE06 single point with band edges for the step to the valence-band top (25 atoms, 64 k-points): 1.9 min on 16 vCPUs (Intel Xeon).", "Its runs, timed or not, include those on the perfect crystal, and the semilocal search for the defect's structures."]}}